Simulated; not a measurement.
{"material": "amorphous SiO₂/largely crystalline HfO₂ with an oxide layer of 50% Ta and 50% V", "family": "dipole layers between amorphous silica and largely crystalline hafnia", "design": {"dopant": "Ta", "codopant": "V", "share": 50}, "added_cations_1e14_per_cm2": {"Ta": 3.63, "V": 3.63}, "method": "Learned potentials made this structure. NEP89 quenched the two films, and PET-MAD relaxed them, and then, with every mass set to 25 u, melted the middle of the stack at 5000 K, held it at 3200 K for 4.5 ps, cooled it to 1400 K in 9 ps and then to 100 K, and relaxed it. r²SCAN at 500 eV (PAW, Γ point, dipole correction) then relaxed it for up to 12 steps, towards 0.12 eV/Å. Atoms tagged 0 stayed where the potentials put them, and those tagged 2 moved as one body. The undoped stacks' and crystalline oxides' values were calculated beforehand in the DFT code, with the same PAW files. A threshold shift is the vacuum step of a blank, which is the same stack with a layer of HfO₂, less this stack's.", "check_against_measurements": "This method missed its check: for six elements, differences between mean shifts were 0.32 V off, where 0.25 was allowed and predicting no change gives 0.44. That supports a large change's direction, and not its size. The other quantities are unchecked. No measured shift was compared for V.", "limits": "There is no silicon channel, gate metal or fixed charge, and the layer was put at the interface by hand. The potentials have no explicit long-range electrostatics. PET-MAD's energies favour large dipoles more than r²SCAN's do, so it probably exaggerates differences between layers. The slab's free faces can set its gap. The melt's height is fixed by an assumed volume for each oxide, which the added thickness mostly repeats.", "note": "This is one small glass. Its step scatters from glass to glass by 0.6 to 1.2 V, depending on the layer, so only the mean of many is a prediction. A state's shares are as the DFT code divides it among the atoms, and another division would give other shares.", "zero_of_the_shifts": "The blank only adds HfO₂ to HfO₂, which should shift nothing, yet its vacuum step lies 0.26 ± 0.05 V from that of the stack with no layer, for an unknown cause. So the zero of these shifts is unsure by about that much, and those from the blank were mostly more negative than the measured ones.", "threshold_shift_of_all_cells_V": {"mean": -0.324, "standard_error": 0.056, "cells": 124, "mean_from_the_stack_with_no_layer": -0.07}, "r2SCAN": {"vacuum_step_hafnia_less_silica_eV": -1.458, "slab_gap_eV": 2.095, "highest_filled_state_shares": {"O": 0.95, "Si": 0.01, "Hf": 0.04, "Ta": 0.01, "V": 0.0}, "lowest_empty_state_shares": {"O": 0.26, "Si": 0.01, "Hf": 0.01, "Ta": 0.01, "V": 0.71}, "threshold_shift_V": 0.489, "largest_force_left_eV_per_angstrom": 0.095, "dopants": {"Ta": {"effective_coordination_number": 5.21, "oxygen_bond_angstrom": 1.948, "share_of_its_oxygens_on_Si": 0.26, "share_of_its_oxygens_on_Hf": 0.42}, "V": {"effective_coordination_number": 3.92, "oxygen_bond_angstrom": 1.716, "share_of_its_oxygens_on_Si": 0.2, "share_of_its_oxygens_on_Hf": 0.33}}, "Si_O_Si_bridges": 44, "oxygens_on_one_Si": 8, "O_O_bonds": 0}, "structure_from_the_learned_potentials": {"cell_angstrom": [10.5, 10.5, 30.0], "elements": "O O O Si O O Si O O Si Si Si O O Si Si O Si O Si O Si Si Si O O Si O Si O O O Si Si O O Si O O Si O O Si O O O O O O O O O O Si O Si Si O O Si O O O O O O O O Si O O O O Hf Hf O O O O O O O O Hf Hf O O Hf O O O Hf O O O O Hf Hf O O O O Hf O Hf O O O Hf O Hf Hf O O O O O Hf Hf Hf O O O Hf Hf O O Hf O Hf O O O Hf O Hf O O O O Hf O Hf O O O O O Ta O O O O O V O Ta V Ta O V V O O O O O O O Ta O O", "tags": "0110111100111100010000100000110111010111101111010000110011100111100010102121122122212112121111111122221112222122121112211221221112222211211222111111111111111111111111111111", "positions_angstrom": [[9.99, 1.163, 5.5], [6.996, 1.405, 10.766], [4.844, 9.145, 13.58], [6.334, 0.602, 7.29], [10.24, 8.238, 9.436], [7.675, 5.284, 12.794], [8.663, 4.036, 13.191], [0.451, 9.3, 11.56], [8.33, 4.993, 7.992], [7.31, 4.896, 9.256], [0.156, 1.615, 9.343], [4.385, 8.459, 10.108], [8.292, 9.459, 10.765], [0.346, 2.82, 10.382], [10.016, 8.405, 7.881], [2.273, 7.023, 7.11], [2.165, 5.665, 6.212], [7.648, 6.582, 11.801], [5.89, 4.426, 8.576], [10.462, 2.546, 6.289], [2.137, 4.033, 8.281], [7.879, 7.685, 6.066], [3.555, 5.886, 11.779], [8.198, 4.75, 6.376], [9.816, 9.944, 7.38], [5.176, 10.099, 6.738], [4.969, 8.501, 6.96], [7.59, 0.715, 6.271], [6.842, 1.596, 12.351], [7.064, 6.138, 10.303], [8.616, 7.689, 7.504], [4.631, 4.83, 12.459], [9.964, 4.15, 10.616], [9.657, 8.564, 10.9], [2.608, 6.528, 8.635], [8.383, 3.991, 10.173], [9.007, 10.452, 6.055], [2.672, 6.372, 13.039], [2.717, 4.979, 10.74], [7.851, 0.311, 9.967], [2.114, 0.615, 12.246], [3.49, 7.952, 6.515], [6.027, 9.208, 12.47], [9.162, 7.198, 11.619], [9.247, 0.955, 9.624], [5.411, 2.348, 12.562], [8.546, 9.016, 5.303], [9.954, 4.309, 12.231], [6.987, 0.029, 8.655], [0.841, 7.789, 7.159], [8.214, 6.169, 5.533], [1.482, 3.083, 5.928], [4.279, 7.049, 10.926], [2.043, 1.278, 13.742], [6.249, 7.796, 6.222], [5.566, 3.624, 7.177], [1.909, 5.216, 9.374], [6.781, 7.776, 12.45], [1.322, 0.545, 9.671], [2.477, 4.132, 6.696], [10.492, 2.224, 7.872], [7.992, 2.573, 12.912], [5.431, 9.385, 10.955], [2.936, 9.215, 10.351], [2.524, 0.348, 18.973], [5.664, 2.043, 7.49], [4.088, 3.887, 6.549], [4.992, 8.235, 8.549], [1.737, 10.148, 10.973], [6.736, 4.058, 6.129], [0.324, 5.298, 9.798], [9.41, 3.754, 5.946], [3.524, 0.368, 22.683], [8.852, 0.203, 20.551], [2.112, 5.625, 23.168], [6.019, 5.6, 17.214], [2.3, 9.146, 21.023], [8.732, 2.126, 24.648], [8.734, 9.122, 24.649], [2.274, 5.471, 20.954], [0.996, 0.376, 22.883], [6.248, 3.877, 22.883], [0.675, 9.126, 24.695], [6.197, 5.627, 19.392], [10.028, 0.375, 24.275], [9.463, 9.13, 15.09], [4.814, 5.616, 20.853], [2.113, 9.125, 23.168], [5.276, 0.318, 18.95], [8.733, 5.627, 24.65], [2.43, 2.142, 20.942], [8.943, 4.088, 20.556], [0.108, 4.72, 17.163], [0.106, 0.684, 19.696], [7.545, 3.967, 19.177], [6.413, 8.51, 16.863], [3.415, 7.254, 20.521], [6.539, 2.061, 19.303], [8.776, 7.37, 22.691], [3.482, 9.123, 24.641], [8.776, 0.371, 22.692], [0.674, 2.126, 24.696], [1.13, 9.292, 19.227], [4.712, 8.952, 20.401], [1.053, 5.384, 18.797], [6.248, 0.378, 22.883], [3.523, 3.872, 22.685], [0.995, 3.875, 22.88], [4.776, 7.375, 24.27], [9.85, 5.936, 19.897], [7.364, 9.126, 23.176], [2.111, 2.126, 23.168], [6.714, 6.755, 14.903], [5.922, 2.126, 24.696], [7.095, 7.482, 19.161], [0.146, 3.532, 19.727], [4.574, 7.083, 18.79], [4.775, 0.374, 24.268], [10.028, 3.875, 24.274], [1.338, 2.069, 18.942], [7.923, 2.155, 20.998], [0.998, 7.374, 22.882], [6.249, 7.377, 22.885], [3.708, 3.835, 20.568], [4.776, 3.875, 24.269], [5.923, 5.625, 24.697], [9.954, 8.855, 20.235], [4.132, 4.585, 17.118], [3.566, 7.676, 15.301], [7.363, 2.126, 23.175], [3.481, 2.123, 24.639], [3.483, 5.626, 24.64], [0.676, 5.624, 24.695], [10.028, 7.374, 24.274], [2.549, 3.884, 18.775], [8.568, 7.459, 20.545], [3.525, 7.371, 22.683], [7.566, 5.658, 21.077], [7.595, 9.178, 21.138], [8.773, 3.874, 22.692], [7.363, 5.626, 23.177], [5.922, 9.128, 24.696], [3.838, 0.375, 20.529], [8.785, 6.982, 16.666], [5.002, 2.114, 20.726], [9.124, 3.937, 14.752], [6.713, 2.234, 17.231], [7.793, 0.551, 19.007], [4.06, 9.485, 15.285], [0.818, 7.151, 15.181], [1.815, 7.326, 19.182], [5.442, 0.356, 15.556], [4.014, 9.295, 17.257], [4.061, 2.557, 16.709], [5.544, 1.984, 16.095], [1.475, 4.466, 14.847], [5.387, 8.894, 18.481], [4.565, 3.518, 13.603], [0.223, 3.449, 15.71], [0.741, 1.947, 14.365], [10.091, 8.079, 16.086], [7.024, 6.912, 16.426], [2.657, 0.105, 14.755], [5.872, 3.122, 14.827], [2.566, 5.766, 16.98], [3.158, 2.558, 13.711], [4.046, 4.795, 15.035], [0.737, 2.174, 17.068], [6.846, 0.065, 12.917], [2.424, 6.176, 14.961], [0.353, 8.925, 17.405], [5.03, 3.935, 18.914]]}, "structure_after_r2SCAN": {"cell_angstrom": [10.5, 10.5, 30.0], "elements": "O O O Si O O Si O O Si Si Si O O Si Si O Si O Si O Si Si Si O O Si O Si O O O Si Si O O Si O O Si O O Si O O O O O O O O O O Si O Si Si O O Si O O O O O O O O Si O O O O Hf Hf O O O O O O O O Hf Hf O O Hf O O O Hf O O O O Hf Hf O O O O Hf O Hf O O O Hf O Hf Hf O O O O O Hf Hf Hf O O O Hf Hf O O Hf O Hf O O O Hf O Hf O O O O Hf O Hf O O O O O Ta O O O O O V O Ta V Ta O V V O O O O O O O Ta O O", "tags": "0110111100111100010000100000110111010111101111010000110011100111100010102121122122212112121111111122221112222122121112211221221112222211211222111111111111111111111111111111", "positions_angstrom": [[9.99, 1.163, 5.5], [6.964, 1.404, 10.723], [4.887, 9.075, 13.586], [6.334, 0.602, 7.29], [10.25, 8.246, 9.432], [7.656, 5.282, 12.708], [8.614, 4.028, 13.118], [0.46, 9.309, 11.555], [8.33, 4.993, 7.992], [7.31, 4.896, 9.256], [0.158, 1.621, 9.342], [4.382, 8.467, 10.09], [8.307, 9.47, 10.752], [0.36, 2.833, 10.368], [10.016, 8.405, 7.881], [2.273, 7.023, 7.11], [2.165, 5.665, 6.212], [7.66, 6.599, 11.752], [5.89, 4.426, 8.576], [10.462, 2.546, 6.289], [2.137, 4.033, 8.281], [7.879, 7.685, 6.066], [3.558, 5.89, 11.715], [8.198, 4.75, 6.376], [9.816, 9.944, 7.38], [5.176, 10.099, 6.738], [4.969, 8.501, 6.96], [7.59, 0.715, 6.271], [6.788, 1.605, 12.299], [7.081, 6.168, 10.256], [8.616, 7.689, 7.504], [4.657, 4.867, 12.381], [9.965, 4.155, 10.594], [9.669, 8.573, 10.895], [2.608, 6.528, 8.635], [8.38, 3.989, 10.166], [9.007, 10.452, 6.055], [2.627, 6.392, 12.929], [2.72, 4.952, 10.71], [7.855, 0.317, 9.957], [2.156, 0.603, 12.202], [3.49, 7.952, 6.515], [6.03, 9.21, 12.452], [9.183, 7.198, 11.601], [9.243, 0.986, 9.634], [5.36, 2.36, 12.49], [8.546, 9.016, 5.303], [9.94, 4.3, 12.209], [6.987, 0.029, 8.655], [0.841, 7.789, 7.159], [8.214, 6.169, 5.533], [1.482, 3.083, 5.928], [4.291, 7.048, 10.88], [2.069, 1.266, 13.692], [6.249, 7.796, 6.222], [5.566, 3.624, 7.177], [1.901, 5.218, 9.359], [6.816, 7.803, 12.397], [1.316, 0.541, 9.653], [2.477, 4.132, 6.696], [10.492, 2.224, 7.872], [7.951, 2.57, 12.844], [5.406, 9.399, 10.951], [2.925, 9.201, 10.31], [2.525, 0.433, 18.77], [5.664, 2.043, 7.49], [4.088, 3.887, 6.549], [4.992, 8.235, 8.549], [1.745, 10.141, 10.946], [6.736, 4.058, 6.129], [0.317, 5.308, 9.779], [9.41, 3.754, 5.946], [3.49, 0.431, 22.459], [8.848, 0.26, 20.328], [2.078, 5.687, 22.944], [5.96, 5.632, 17.03], [2.256, 9.205, 20.792], [8.699, 2.189, 24.423], [8.7, 9.185, 24.424], [2.222, 5.524, 20.741], [0.963, 0.438, 22.658], [6.214, 3.939, 22.659], [0.641, 9.188, 24.47], [6.144, 5.67, 19.195], [9.994, 0.437, 24.05], [9.4, 9.239, 14.831], [4.777, 5.664, 20.672], [2.079, 9.187, 22.944], [5.333, 0.309, 18.81], [8.7, 5.689, 24.426], [2.405, 2.199, 20.746], [8.908, 4.167, 20.34], [0.026, 4.715, 17.006], [0.123, 0.719, 19.537], [7.517, 4.028, 18.976], [6.054, 8.468, 16.472], [3.338, 7.29, 20.312], [6.54, 2.107, 19.116], [8.742, 7.432, 22.466], [3.449, 9.185, 24.417], [8.742, 0.433, 22.467], [0.64, 2.188, 24.471], [1.114, 9.353, 18.968], [4.655, 8.962, 20.207], [1.002, 5.428, 18.589], [6.215, 0.44, 22.658], [3.489, 3.935, 22.46], [0.961, 3.937, 22.656], [4.742, 7.437, 24.045], [9.782, 5.996, 19.66], [7.33, 9.188, 22.951], [2.077, 2.188, 22.943], [6.635, 6.614, 14.678], [5.888, 2.188, 24.472], [7.034, 7.575, 18.863], [0.121, 3.594, 19.563], [4.511, 7.071, 18.608], [4.742, 0.436, 24.044], [9.994, 3.937, 24.05], [1.317, 2.126, 18.782], [7.89, 2.209, 20.787], [0.964, 7.437, 22.657], [6.215, 7.439, 22.66], [3.685, 3.882, 20.369], [4.742, 3.937, 24.044], [5.889, 5.687, 24.472], [9.909, 8.898, 19.94], [4.051, 4.649, 16.965], [3.367, 7.718, 15.222], [7.329, 2.189, 22.95], [3.447, 2.186, 24.414], [3.449, 5.689, 24.415], [0.642, 5.686, 24.47], [9.994, 7.437, 24.049], [2.528, 3.935, 18.587], [8.521, 7.539, 20.3], [3.491, 7.433, 22.459], [7.516, 5.749, 20.844], [7.558, 9.241, 20.898], [8.739, 3.936, 22.467], [7.329, 5.688, 22.952], [5.889, 9.19, 24.471], [3.815, 0.421, 20.32], [8.648, 7.154, 16.457], [4.969, 2.162, 20.512], [9.037, 3.925, 14.683], [6.71, 2.322, 17.072], [7.847, 0.646, 18.765], [4.084, 9.451, 15.273], [0.65, 7.151, 14.98], [1.754, 7.384, 18.976], [5.414, 0.425, 15.486], [3.884, 9.325, 17.238], [4.042, 2.623, 16.587], [5.521, 2.053, 15.96], [1.393, 4.463, 14.707], [5.355, 8.89, 18.336], [4.531, 3.557, 13.525], [0.161, 3.418, 15.568], [0.726, 1.913, 14.257], [9.986, 8.184, 15.849], [6.897, 6.932, 16.18], [2.716, 0.12, 14.704], [5.858, 3.224, 14.714], [2.446, 5.794, 16.833], [3.134, 2.576, 13.658], [3.964, 4.847, 14.907], [0.677, 2.168, 16.935], [6.816, 0.083, 12.884], [2.281, 6.204, 14.82], [0.302, 9.007, 17.156], [5.008, 3.992, 18.738]]}, "run_times": ["melt and quench of 2 cells with the learned potential PET-MAD, 64 runs (172 atoms): 1,992 to 7,139 s each on 4 vCPUs (AMD EPYC, Intel Xeon).", "r²SCAN relaxation, 128 runs (172 atoms): 123 to 1,000 s each on 16 vCPUs (AMD EPYC, Intel Xeon).", "HSE06 single point, 4 runs (172 atoms): 624 to 1,039 s each on 16 vCPUs (AMD EPYC, Intel Xeon)."]}